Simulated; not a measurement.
{"formula": "ScPtAl", "space_group": "Pnma", "property": "Raman spectrum", "method": {"name": "harmonic modes at Γ, from force constants by perturbation theory in r²SCAN", "program": "The DFT code, with our own scripts for the modes and their symmetries", "known_error": "In our tests on 8 metals, half of 23 measured Raman lines were met within 2.1%, but three were 13 to 15% off."}, "notes": ["The lines' areas aren't calculated.", "The k-points can move a metal's low modes far: in our tests a denser mesh raised one by half in one metal, and made a large imaginary one real in another.", "The values leave out spin–orbit coupling."], "caution": "Some of these results are doubtful; see the notes after them.", "structure": {"cell": {"a": 6.453, "b": 4.31, "c": 7.534}, "sites": [["Sc", "4c", 0.0259, 0.25, 0.1833], ["Pt", "4c", 0.2623, 0.25, 0.8849], ["Al", "4c", 0.1504, 0.25, 0.5621]], "relaxed_in": "r²SCAN", "starting_structure": "a calculated one from the Open Quantum Materials Database"}, "values": {"lines_allowed_by_symmetry": 18, "strongest_line_cm-1": null, "strongest_line_percent_of_area": null, "strongest_line_efficiency_1e-9_per_cm_per_sr": null, "total_efficiency_1e-9_per_cm_per_sr": null, "lines": [{"frequency_cm-1": 56, "symmetry": "Ag", "kinetic_energy_and_motion": "Pt 82%"}, {"frequency_cm-1": 89, "symmetry": "B3g", "kinetic_energy_and_motion": "Pt 96%"}, {"frequency_cm-1": 94, "symmetry": "Ag", "kinetic_energy_and_motion": "Pt 95%"}, {"frequency_cm-1": 97, "symmetry": "B1g", "kinetic_energy_and_motion": "Pt 98%"}, {"frequency_cm-1": 111, "symmetry": "B2g", "kinetic_energy_and_motion": "Pt 97%"}, {"frequency_cm-1": 123, "symmetry": "B2g", "kinetic_energy_and_motion": "Pt 97%"}, {"frequency_cm-1": 166, "symmetry": "Ag", "kinetic_energy_and_motion": "Sc 92%"}, {"frequency_cm-1": 168, "symmetry": "B1g", "kinetic_energy_and_motion": "Sc 88%"}, {"frequency_cm-1": 186, "symmetry": "Ag", "kinetic_energy_and_motion": "Sc 77%"}, {"frequency_cm-1": 198, "symmetry": "B3g", "kinetic_energy_and_motion": "Sc 99%"}, {"frequency_cm-1": 204, "symmetry": "B2g", "kinetic_energy_and_motion": "Sc 84%"}, {"frequency_cm-1": 227, "symmetry": "B2g", "kinetic_energy_and_motion": "Sc 97%"}, {"frequency_cm-1": 289, "symmetry": "B3g", "kinetic_energy_and_motion": "Al 95%"}, {"frequency_cm-1": 295, "symmetry": "B2g", "kinetic_energy_and_motion": "Al 98%"}, {"frequency_cm-1": 300, "symmetry": "Ag", "kinetic_energy_and_motion": "Al 84%"}, {"frequency_cm-1": 305, "symmetry": "B1g", "kinetic_energy_and_motion": "Al 86%"}, {"frequency_cm-1": 321, "symmetry": "Ag", "kinetic_energy_and_motion": "Al 90%"}, {"frequency_cm-1": 342, "symmetry": "B2g", "kinetic_energy_and_motion": "Al 84%, Sc 16%"}], "optical_modes_by_where_symmetry_allows_them": {"Raman": "6Ag + 3B1g + 6B2g + 3B3g", "infrared": "5B1u + 2B2u + 5B3u", "neither Raman nor infrared": "3Au"}}, "ground_state": {"method": "r²SCAN", "program": "dft", "energy_above_hull_meV_per_atom": 0, "magnetic_order": "none"}, "notes_on_the_results": {"notes": ["In r²SCAN the crystal has no gap, so any laser would be in resonance.", "A separate calculation of its harmonic spectrum, by frozen waves, found no imaginary mode at its own wavevectors.", "The remaining notes are on the crystal's structure and ground state.", "Learned potentials relaxed some other structures of this formula and put them higher, and DFT didn't calculate them, so one may still be lower."]}, "run_times": {"this_property": ["r²SCAN DFPT Γ-point phonons with their ground state (12 atoms, 420 k-points): 10 min on 16 vCPUs (AMD EPYC)."]}}